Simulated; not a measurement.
{"formula": "Zr3Tc2Al", "space_group": "P4/mmm", "property": "plasma frequency and Fermi velocity", "method": {"name": "r²SCAN", "program": "The DFT code and BoltzTraP2 26.3.1", "known_error": "In our tests on 28 metals, its plasma frequencies missed the measured ones by 13% in the median and were mostly too high, most of all in the magnets Fe and FeSn, at 1.7 and 2.6 times the measured."}, "notes": ["BoltzTraP2 interpolated the bands from 1125 irreducible k-points. The sums over the Fermi surface are at 300 K, without spin–orbit coupling. The plasma frequency is Drude's, unscreened. All electrons are taken to have one mean free path λ, which isn't calculated. Correlations that make electrons heavier are left out."], "values": {"plasma_frequency_eV": 4.24, "rms_fermi_velocity_1e5_m_per_s": 5.3, "resistivity_times_mean_free_path_1e-16_ohm_m2": 15.5, "lowest_plasma_frequency_eV": 3.08, "highest_plasma_frequency_eV": 4.71, "resistivity_times_mean_free_path_along_best_axis_1e-16_ohm_m2": 12.7, "resistivity_times_mean_free_path_along_worst_axis_1e-16_ohm_m2": 27.2}, "structure": {"cell": {"a": 3.346, "c": 9.765}, "sites": [["Zr", "1a", 0, 0, 0], ["Zr", "2g", 0, 0, 0.3235], ["Tc", "2h", 0.5, 0.5, 0.1706], ["Al", "1d", 0.5, 0.5, 0.5]], "relaxed_in": "r²SCAN", "starting_structure": "a calculated one from the Open Quantum Materials Database"}, "ground_state": {"method": "r²SCAN", "program": "dft", "energy_above_hull_meV_per_atom": 0, "magnetic_order": "none"}, "notes_on_the_results": {"notes": ["The plasma frequency is 4.71 eV in the ab plane and 3.08 along c, with a root mean square of 4.24. On their own k-mesh, these sums have 0.45 states per eV and atom at the Fermi level.", "The resistivity times λ is 12.7 × 10⁻¹⁶ Ω m² in the ab plane and 27.2 along c, with a harmonic mean of 15.5."]}, "run_times": {"this_property": ["r²SCAN single point with band energies, 5 runs (6 atoms, 392 k-points): from 16 s (bands at 84 k-points) to 31 s (bands at 320 k-points) on 4 vCPUs (Intel Xeon), summing to 2.0 min.", "r²SCAN single point with band energies, 2 runs (6 atoms, 392 k-points): 12 s (bands at 459 k-points) and 14 s (bands at 1,125 k-points) on 16 vCPUs (Intel Xeon).", "BoltzTraP2, band interpolation and Boltzmann transport, 4 runs (6 atoms): from 4 s (5 bands, 192 irreducible k-points) to 12 s (6 bands, 1,125 irreducible k-points) on 4 vCPUs (AMD EPYC), summing to 33 s.", "Together these used 17 vCPU-minutes."]}}